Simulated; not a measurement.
{"formula": "Ca6Tc3O14", "space_group": "P3", "property": "relaxed structure and formation energy", "method": {"name": "r²SCAN", "program": "dft", "known_error": "On oxides and halides in our tests, it missed measured formation enthalpies by 0.07 eV per atom and volumes by 1% on average. Its competing phases and elements may have used any of our builds. Put on one zero, their energies agreed within 0.13 meV per atom in nine of ten, but about one magnetic run in fifty ended in another state."}, "notes": ["A learned potential took the relaxation's first steps, and DFT finished it. No distortion of lower symmetry was looked for, except any that an order of spins or orbitals brings, so the crystal may be unstable against one.", "The hull is built from a list of measured and predicted phases of these elements, in the same method. Most of those were relaxed by a learned potential and then loosely by DFT, which in a few left the potential's cell as it was.", "In our tests the cohesive energies of 22 transition metals missed by 0.4 eV per atom on average, and a compound carries its elements' errors in proportion.", "The density takes Tc's mass number as 98.", "A label such as Ca1 counts that element's sites, in the structure's order.", "The formation energy is relative to fcc Ca, hcp Tc and O₂ molecules.", "Our list of phases has no other structure of this formula, so none was compared.", "Technetium has no stable isotope, so this crystal is radioactive.", "r²SCAN can choose the wrong magnetic order, or give one to a crystal that really has none."], "caution": "Some of these results are doubtful; see the notes after them.", "values": {"formation_energy_eV_per_atom": -2.485, "energy_above_hull_meV_per_atom": 62, "cohesive_energy_eV_per_atom": 5.57, "band_gap_eV": 0.09, "gap_is_direct": false, "least_direct_gap_eV": 0.24, "density_g_per_cm3": 4.1, "volume_Å3_per_atom": 13.34, "magnetic_order": "ferrimagnetic", "kind_of_order_is_decided_in_this_method": false, "net_moment_μB_per_formula_unit": 1.0, "dimensions_of_bonding": 3, "is_polar": true, "nearest_neighbours_Å": {"Tc–O": 1.78, "Ca–O": 2.29}, "neighbours": {"Ca1": "7 O at 2.29 to 2.69 Å [1 more O at 3.22 Å]", "Ca2": "7 O at 2.32 to 2.59 Å", "Tc1": "4 O (1 at 1.81 and 3 at 1.84 Å) [TcO₄ tetrahedron, angles 98 to 119°]", "Tc2": "4 O at 1.78 Å [TcO₄ tetrahedron, angles 102 to 116°]", "Tc3": "6 O (3 at 1.97 and 3 at 1.98 Å) [TcO₆ octahedron]", "O1, O2, O3 and O6": "1 Tc at 1.78 to 1.98 Å and 3 Ca at 2.33 to 2.56 Å", "O4": "1 Tc at 1.78 Å and 3 Ca (1 at 2.55, 1 at 2.59 and 1 at 2.69 Å)", "O5": "1 Tc at 1.97 Å and 3 Ca (1 at 2.29, 1 at 2.32 and 1 at 2.36 Å)"}, "shortest_distances_of_other_pairs_Å": {"Ca–Tc": 2.86, "Ca–Ca": 3.54}, "lowest_mixture_of_other_formulas": [{"formula": "CaTcO4", "space_group": "I4_1/a", "share_of_atoms": 0.522, "formation_energy_eV_per_atom": -2.259, "structure_is_from": "OQMD"}, {"formula": "CaO", "space_group": "Fm-3m", "share_of_atoms": 0.261, "formation_energy_eV_per_atom": -3.219, "structure_is_from": "the Materials Project"}, {"formula": "CaTcO3", "space_group": "Pnma", "share_of_atoms": 0.217, "formation_energy_eV_per_atom": -2.433, "structure_is_from": "the Materials Project"}], "energy_above_that_mixture_meV_per_atom": 62}, "structure": {"cell": {"a": 8.192, "c": 5.28}, "sites": [["Ca", "3d", 0.0107, 0.4609, 0], ["Ca", "3d", 0.2888, 0.1935, 0.457], ["Tc", "1a", 0, 0, 0.0033], ["Tc", "1b", "1/3", "2/3", 0.5441], ["Tc", "1c", "2/3", "1/3", 0.6287], ["O", "1a", 0, 0, 0.6601], ["O", "1b", "1/3", "2/3", 0.2061], ["O", "3d", 0.0796, 0.2232, 0.1722], ["O", "3d", 0.2026, 0.7596, 0.692], ["O", "3d", 0.4415, 0.2448, 0.8428], ["O", "3d", 0.5301, 0.1076, 0.4118]], "relaxed_in": "r²SCAN", "before_relaxation": {"source": "a calculated one from the Alexandria database", "space_group": "P3", "cell": {"a": 8.343, "c": 5.314}, "sites": [["Ca", "3d", 0.0093, 0.4559, 0], ["Ca", "3d", 0.288, 0.1996, 0.4639], ["Tc", "1a", 0, 0, 0.0113], ["Tc", "1b", "1/3", "2/3", 0.549], ["Tc", "1c", "2/3", "1/3", 0.6259], ["O", "1a", 0, 0, 0.6663], ["O", "1b", "1/3", "2/3", 0.2052], ["O", "3d", 0.0732, 0.2208, 0.1804], ["O", "3d", 0.2005, 0.7592, 0.6962], ["O", "3d", 0.4443, 0.2479, 0.8429], ["O", "3d", 0.5309, 0.1112, 0.411]]}}, "notes_on_the_results": {"notes": ["Through its 7 O, Ca1 shares edges with 4 Ca and 2 Tc, and corners with 6 Ca and 3 Tc. Through its 7 O, Ca2 shares a face with 1 Tc, edges with 4 Ca and 1 Tc, and corners with 6 Ca and 2 Tc. Through their 4 O, Tc1 and Tc2 each share edges with 3 Ca, and corners with 6 Ca. Through its 6 O, Tc3 shares faces with 3 Ca, edges with 3 Ca, and corners with 3 Ca.", "The magnetic order is undecided, since the lowest states are too close to rank with confidence.", "The gap depends on the order: in r²SCAN and on the same k-points, another state, with opposed spins and no net moment, has a gap of 0.22 eV.", "A distortion to a lower symmetry strains the crystal by up to 0.7% and shifts atoms by up to 0.09 Å, which is averaged out in the structure that is given. Before that averaging, Tc3 has 6 O at 1.94 to 2.04 Å.", "The band gap is indirect, from M to A. Both edges of the gap belong to the majority spin. The least direct gap within one spin lies at a point near k = (0.37, −0.25, 0.02). Here k is in the reciprocal axes of the conventional cell.", "Without a U, the gap in r²SCAN of a compound with moments on an open d shell can be several times too narrow."]}, "run_times": {"relaxation_and_ground_state": ["The learned potential PET-MAD, first guess at the structure, which DFT may not use (23 atoms): 9 s on 4 vCPUs (Intel Xeon).", "r²SCAN single point (23 atoms, 36 k-points, spin-polarised): 17 s on 4 vCPUs (AMD EPYC).", "r²SCAN single point, 36 runs: from 6 s (23 atoms, 112 k-points, light settings) to 4.3 min (46 atoms, 144 k-points, spin-polarised) on 16 vCPUs, summing to 34 min.", "r²SCAN relaxation, 6 runs (spin-polarised): from 33 s (23 atoms, 175 k-points, 7 steps) to 16 min (46 atoms, 80 k-points, 14 steps) on 16 vCPUs, summing to 34 min.", "r²SCAN single point with band energies, 2 runs (23 atoms, 288 k-points, spin-polarised): 73 s (bands at 69 k-points) and 2.4 min (bands at 387 k-points) on 16 vCPUs (AMD EPYC).", "Together these used 19 vCPU-hours."]}}